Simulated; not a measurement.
{"title": "Hydrogen abstraction by a radical, on α-cristobalite SiO₂(101) with 4.9 single silanols per nm²: first SiMe₃(NMe₂) binds at O–H and loses NMe₂ as HNMe₂; and in this step the radical H takes a hydrogen from the grafted group's Me", "sort": "hydrogen abstraction by a radical", "process": "Steps of this sort occur in a plasma's half-cycle of atomic layer deposition. These molecules and this surface are one of many combinations that were calculated for comparison, and need not be a working process.", "equation": "O–SiMe₃* + H → O–SiMe₂(CH₂)* + H₂", "notation": "A star marks what is bound to the surface. The atoms before a grafted atom count the surface's hydrogens that its ligands have taken, and it may be bonded to more. Me is methyl and NMe₂ is dimethylamido.", "surface": "α-cristobalite SiO₂(101) with 4.9 single silanols per nm², carrying the product of O–H* + SiMe₃(NMe₂) → O–SiMe₃* + HNMe₂. Its Si atom is bonded to one O of the face's own", "molecules": ["SiMe₃(NMe₂), (dimethylamino)trimethylsilane (DMATMS)", "H, hydrogen atom"], "series": [{"series": "on α-cristobalite SiO₂(101) with 4.9 single silanols per nm²: first a precursor of Si binds at O–H and loses NMe₂ as HNMe₂; and in this step the radical H takes a hydrogen from the grafted group's Me", "what_changes": "the rest of the precursor", "here": "SiMe₃(NMe₂)"}, {"series": "on α-cristobalite SiO₂(101) with 4.9 single silanols per nm²: first SiMe₃(NMe₂) binds at O–H and loses NMe₂ as HNMe₂; and in this step the radical R takes a hydrogen from the grafted group's Me", "what_changes": "the radical R", "here": "H"}], "method": {"slab": "The slab was cut from the bulk crystal, with two sheets of tetrahedra. Its lowest layers are held at the bulk's places, and their cut bonds are capped with H. Its top was annealed with the learned potential PET-MAD-S 1.6, and r²SCAN+rVV10 then chose among several forms. The cell has r²SCAN+rVV10's own lattice constants. For this record DFT relaxed all but the 40 held atoms of the slab's 124 (Si₃₃C₃H₂₄O₆₄), in a periodic cell of 12.86 by 12.86 Å at 99° (1.63 nm²) that is 25 Å high.", "dft": "Plane-wave PAW DFT in our DFT code, with a cutoff of 540 eV (around which the plane waves fade out), the Γ point alone, Gaussian smearing of 0.01 eV and a dipole correction. Each gas is one molecule in a box, at the same cutoff. Structures were converged on r²SCAN+rVV10's own forces, to 0.03 eV/Å unless a doubt says otherwise, by our optimiser, in which a learned potential only chooses the next point. Each energy is then a single point with a search for lower electronic states, magnetic ones included. The values in HSE06-D3(BJ), rev-vdW-DF2, RPBE and ωB97M-V are such single points on r²SCAN+rVV10's structures, and not those methods' own minima or saddles. RPBE has no dispersion term, so can put a state that dispersion binds, as it does a large adsorbed molecule, far too high.", "search": "The radical was set down by rule at the 2 most open sites, and the path was sought in DFT from there, with no wider search. Each saddle has a negative curvature in DFT, and was followed down on both sides. Another path, or another reaction altogether, may exist.", "clusters": "A value “on a cluster” is the slab's in ωB97M-V, plus the named method's less ωB97M-V's on CH7Si, which is cut from each structure around the reacting atoms, with H on its 3 cut bonds. A gas is its own cluster. Those runs are our DFT code's, all-electron and scalar-relativistic, with the functionals in x2c-TZVPPall with added diffuse functions, and with no counterpoise correction. CCSD(T) is on restricted Hartree–Fock orbitals, with a frozen core and frozen natural orbitals, in x2c-TZVPPall, and MP2 adds the step to x2c-QZVPPall with diffuse functions, without extrapolating. Whatever the cluster leaves out, such as most of a molecule's binding by dispersion, stays the hybrid's. As a test of the cut, the change from r²SCAN+rVV10 to ωB97M-V in the barrier differs by 0.03 eV between cluster and slab, or 11% of that value.", "zero_point_terms": "They are harmonic, from the vibrations of 6 atoms at and around the reacting bonds, with all the others held. Each is for r²SCAN+rVV10's own states, and needn't suit a method whose value is between others.", "warnings": "The optimiser's points go through the program's interface for dynamics, which can warn of a trajectory's energy whenever the search jumps to an unrelated structure. A real change of electronic state at a given structure shows against its single point, and is then listed as a doubt."}, "known_errors": ["This sort of step hasn't been checked against measurements. Where 17 of our saddles' energies from the gas were set against experiments, mostly for small molecules on silicon and metals, r²SCAN+rVV10 was off by 0.38 eV on average (70% of their mean size), and too low in 16. On the same structures the error was 0.30 eV (55%) in rev-vdW-DF2, 0.28 eV (51%) in RPBE.", "On our structures, mostly of non-metals, VASP's single points repeated 133 of r²SCAN+rVV10's barriers to 0.008 eV on average (1% of their mean size), and 159 reaction energies to 0.012 eV (1%). A finer k-mesh moved such values by under 0.01 eV on average (under 1%), and by 0.17 eV at most.", "Energies are electronic ones, extrapolated to no smearing, with no zero-point, thermal or entropy terms and no spin–orbit coupling. They hold for this slab and coverage, and the slab's size wasn't varied for this case."], "reacting_bonds": {"site_and_mechanism": "from a CH₃ bonded to one Si", "bonds_to_form": ["H125–H116"], "bonds_to_break": ["C113–H116"]}, "outcome": "One saddle was found on the path.", "values": [{"quantity": "barrier", "definition": "The energy of the saddle less that of the path's start. That minimum lies above the reactants apart in ωB97M-V, so there the rise from the gas is larger.", "eV": {"r²SCAN+rVV10": 0.23, "CCSD(T) on a cluster": 0.49, "HSE06-D3(BJ)": 0.37, "rev-vdW-DF2": 0.16, "RPBE": 0.25, "ωB97M-V": 0.46}, "agreement": "The slab's 4 methods with dispersion span 0.30 eV, or 130% of r²SCAN+rVV10's value.", "zero_point_term_to_add_eV": {"r²SCAN+rVV10": -0.08}}, {"quantity": "saddle's energy from the gas", "definition": "The energy of the saddle less that of the reactants apart. It's negative where the saddle lies below the gas's level.", "eV": {"r²SCAN+rVV10": 0.19, "CCSD(T) on a cluster": 0.5, "HSE06-D3(BJ)": 0.36, "rev-vdW-DF2": 0.13, "RPBE": 0.29, "ωB97M-V": 0.5}, "agreement": "The slab's 4 methods with dispersion agree on the sign, and span 0.37 eV, or 195% of r²SCAN+rVV10's value. RPBE, without dispersion, has the same sign as r²SCAN+rVV10.", "zero_point_term_to_add_eV": {"r²SCAN+rVV10": -0.06}}, {"quantity": "reverse barrier", "definition": "The energy of the saddle less that of the path's end.", "eV": {"r²SCAN+rVV10": 0.43, "CCSD(T) on a cluster": 0.63, "HSE06-D3(BJ)": 0.41, "rev-vdW-DF2": 0.38, "RPBE": 0.47, "ωB97M-V": 0.57}, "agreement": "The slab's 4 methods with dispersion span 0.19 eV, or 44% of r²SCAN+rVV10's value.", "zero_point_term_to_add_eV": {"r²SCAN+rVV10": -0.02}}, {"quantity": "largest rise", "definition": "Each method's own largest rise from one state to a later one, between the reactants and the products, among the states that it calculated. In r²SCAN+rVV10 it's from the path's start to the saddle.", "eV": {"r²SCAN+rVV10": 0.23, "CCSD(T) on a cluster": 0.5, "HSE06-D3(BJ)": 0.37, "rev-vdW-DF2": 0.16, "RPBE": 0.29, "ωB97M-V": 0.5}, "agreement": "The slab's 4 methods with dispersion span 0.34 eV, or 148% of r²SCAN+rVV10's value.", "zero_point_term_to_add_eV": {"r²SCAN+rVV10": -0.08}}, {"quantity": "adsorption energy", "definition": "The energy of the path's start less that of the reactants apart. It's negative where the gas binds, before it reacts. That state is only where the aimed path led, and no other place was searched.", "eV": {"r²SCAN+rVV10": -0.04, "CCSD(T) on a cluster": 0.01, "HSE06-D3(BJ)": -0.01, "rev-vdW-DF2": -0.04, "RPBE": 0.05, "ωB97M-V": 0.04}, "agreement": "The slab's 4 methods with dispersion disagree on the sign, and span 0.08 eV. RPBE, without dispersion, has the opposite sign to r²SCAN+rVV10.", "zero_point_term_to_add_eV": {"r²SCAN+rVV10": 0.02}}, {"quantity": "reaction energy", "definition": "The energy of the products apart less that of the reactants apart. It's negative where the step releases energy. The surface after was relaxed from this path's end, and may not be in its lowest form.", "eV": {"r²SCAN+rVV10": -0.21, "CCSD(T) on a cluster": -0.1, "HSE06-D3(BJ)": -0.01, "rev-vdW-DF2": -0.23, "RPBE": -0.18, "ωB97M-V": -0.04}, "agreement": "The slab's 4 methods with dispersion agree on the sign, and span 0.22 eV, or 105% of r²SCAN+rVV10's value. RPBE, without dispersion, has the same sign as r²SCAN+rVV10.", "zero_point_term_to_add_eV": {"r²SCAN+rVV10": -0.09}}, {"quantity": "reaction energy before anything leaves", "definition": "The energy of the path's end less that of the reactants apart.", "eV": {"r²SCAN+rVV10": -0.23, "CCSD(T) on a cluster": -0.12, "HSE06-D3(BJ)": -0.05, "rev-vdW-DF2": -0.26, "RPBE": -0.18, "ωB97M-V": -0.07}, "agreement": "The slab's 4 methods with dispersion agree on the sign, and span 0.21 eV, or 91% of r²SCAN+rVV10's value. RPBE, without dispersion, has the same sign as r²SCAN+rVV10.", "zero_point_term_to_add_eV": {"r²SCAN+rVV10": -0.05}}, {"quantity": "desorption energy of what leaves", "definition": "The energy of the products apart less that of the path's end. It includes the surface's relaxation afterwards, and no barrier to it was searched for.", "eV": {"r²SCAN+rVV10": 0.02, "CCSD(T) on a cluster": 0.02, "HSE06-D3(BJ)": 0.03, "rev-vdW-DF2": 0.02, "RPBE": 0.0, "ωB97M-V": 0.02}, "agreement": "The slab's 4 methods with dispersion agree on the sign, and span 0.01 eV.", "zero_point_term_to_add_eV": {"r²SCAN+rVV10": -0.04}}], "rate_constants": {"about": "log₁₀ of rates in s⁻¹ over one saddle at one site, by harmonic transition-state theory. Each takes its method's energies, and r²SCAN+rVV10's quantum vibrations of the atoms that the zero-point terms cover, with those under 50 cm⁻¹ raised to that. The spread is that of the methods with dispersion. It isn't the whole error, since tunnelling, other paths, anharmonic motion and the other atoms' entropy are left out. None is given where a barrier is too low for the theory, or from a molecule that the method binds by under 3kT. They haven't been checked against measurements, and aren't rates of growth or etching.", "tables": [{"of": "From the gas over the saddle. It's for a free site and an ideal gas at 1 Torr, and holds while adsorbed molecules mostly desorb again. None is given where they would mostly fill the site.", "rates": [{"celsius": 100, "log10_per_second": {"r²SCAN+rVV10": 3.7, "CCSD(T) on a cluster": -0.4, "HSE06-D3(BJ)": 1.4, "rev-vdW-DF2": 4.6, "RPBE": 2.4, "ωB97M-V": -0.4}, "spread_in_decades": 5.0}, {"celsius": 200, "log10_per_second": {"r²SCAN+rVV10": 4.1, "CCSD(T) on a cluster": 0.8, "HSE06-D3(BJ)": 2.3, "rev-vdW-DF2": 4.8, "RPBE": 3.0, "ωB97M-V": 0.8}, "spread_in_decades": 4.0}, {"celsius": 300, "log10_per_second": {"r²SCAN+rVV10": 4.3, "CCSD(T) on a cluster": 1.6, "HSE06-D3(BJ)": 2.8, "rev-vdW-DF2": 4.9, "RPBE": 3.4, "ωB97M-V": 1.6}, "spread_in_decades": 3.3}, {"celsius": 400, "log10_per_second": {"r²SCAN+rVV10": 4.5, "CCSD(T) on a cluster": 2.1, "HSE06-D3(BJ)": 3.2, "rev-vdW-DF2": 5.0, "RPBE": 3.7, "ωB97M-V": 2.2}, "spread_in_decades": 2.9}]}]}, "notes": ["A separate search over sites and conformers found no product of this equation alone that lies more than 0.05 eV below this path's."], "states": {"about": "All of these are r²SCAN+rVV10's, unless a key names another method. An atom's number is its place in the cell, and a bonded neighbour is any atom within about 1.3 times the sum of the covalent radii, which at a saddle can be a mere contact. Energies count from the surface before the step, with any arriving gas far away. An imaginary wavenumber is from DFT's curvature along a direction that the optimiser's model gave, so its size is a lower limit. Stiff vibrations are the harmonic ones above 1300 cm⁻¹, of the atoms around the reacting bonds alone. Atoms' moments are Hirshfeld's. A slab's gap and edges are those of the whole thin slab at its k-points, surface states and underside included, so they aren't the material's own. Where a molecule has no bound empty level, its LUMO is a state of its box. The dipole is the whole cell's, and is positive where its positive end is on top.", "in_order": [{"state": "the surface before the step", "is": "a minimum", "lengths_Å": {"C113–H116": 1.09}, "stiff_vibrations_per_cm": [1458, 1467, 3019, 3092, 3101], "bonded_neighbours_Å": {"C113": "H116 1.09, H114 1.09, H115 1.09, Si112 1.86", "H116": "C113 1.09"}, "bader_charges_e": {"C113": -0.76, "H116": 0.01}, "gap_eV": {"r²SCAN+rVV10": 5.97, "HSE06-D3(BJ)": 6.82}, "band_edges_from_the_vacuum_eV": {"r²SCAN+rVV10": {"highest_filled": -7.32, "lowest_empty": -1.35}, "HSE06-D3(BJ)": {"highest_filled": -7.99, "lowest_empty": -1.17}}, "dipole_e_Å": 0.13}, {"state": "the arriving gas", "is": "an atom of H", "bonded_neighbours_Å": {"H125": "none"}, "bader_charges_e": {"H125": 0.0}, "moments_muB": {"molecule": 1.0, "H125": 1.0}}, {"state": "the path's start", "is": "a minimum", "energy_eV": -0.04, "lengths_Å": {"H125–H116": 2.64, "C113–H116": 1.09}, "stiff_vibrations_per_cm": [1455, 1463, 3012, 3089, 3098], "bonded_neighbours_Å": {"C113": "H116 1.09, H114 1.09, H115 1.09, Si112 1.86", "H116": "C113 1.09", "H125": "none"}, "bader_charges_e": {"C113": -0.76, "H116": 0.01, "H125": 0.01}, "moments_muB": {"cell": 1.0, "H125": 0.91}, "gap_eV": {"r²SCAN+rVV10": 4.68, "HSE06-D3(BJ)": 6.57}, "dipole_e_Å": 0.12}, {"state": "the saddle", "is": "a saddle", "energy_eV": 0.19, "lengths_Å": {"H125–H116": 0.94, "C113–H116": 1.35}, "angles_deg": {"C113–H116–H125": 175}, "imaginary_wavenumber_per_cm": 1186, "stiff_vibrations_per_cm": [1388, 1562, 3066, 3150], "bonded_neighbours_Å": {"C113": "H115 1.09, H114 1.09, H116 1.35, Si112 1.86", "H116": "H125 0.94, C113 1.35", "H125": "H116 0.94"}, "bader_charges_e": {"C113": -0.84, "H116": 0.09, "H125": -0.07}, "moments_muB": {"cell": 1.0, "H125": 0.41, "C113": 0.39}, "gap_eV": {"r²SCAN+rVV10": 2.53, "HSE06-D3(BJ)": 3.26}, "dipole_e_Å": 0.03}, {"state": "the path's end", "is": "a minimum", "energy_eV": -0.23, "lengths_Å": {"H125–H116": 0.74, "C113–H116": 3.02}, "stiff_vibrations_per_cm": [1386, 3104, 3196, 4408], "bonded_neighbours_Å": {"C113": "H115 1.09, H114 1.09, Si112 1.85", "H116": "H125 0.74", "H125": "H116 0.74"}, "bader_charges_e": {"C113": -0.84, "H116": 0.0, "H125": 0.0}, "moments_muB": {"cell": 1.0, "C113": 0.7}, "gap_eV": {"r²SCAN+rVV10": 2.99, "HSE06-D3(BJ)": 3.75}, "dipole_e_Å": 0.18}, {"state": "the surface after the step", "is": "a minimum", "stiff_vibrations_per_cm": [1387, 3103, 3197], "bonded_neighbours_Å": {"C113": "H115 1.09, H114 1.09, Si112 1.85"}, "bader_charges_e": {"C113": -0.84}, "moments_muB": {"cell": 1.0, "C113": 0.71}, "gap_eV": {"r²SCAN+rVV10": 3.02, "HSE06-D3(BJ)": 3.76}, "band_edges_from_the_vacuum_eV": {"r²SCAN+rVV10": {"highest_filled": -6.4, "lowest_empty": -3.39}, "HSE06-D3(BJ)": {"highest_filled": -6.91, "lowest_empty": -3.15}}, "dipole_e_Å": 0.19}, {"state": "the leaving gas", "is": "a molecule of H₂", "lengths_Å": {"H125–H116": 0.74}, "stiff_vibrations_per_cm": [4428], "bonded_neighbours_Å": {"H116": "H125 0.74", "H125": "H116 0.74"}, "bader_charges_e": {"H116": 0.0, "H125": 0.0}, "homo_lumo_gap_eV": {"r²SCAN+rVV10": 10.91, "HSE06-D3(BJ)": 11.49}}]}, "structures": {"about": "Positions in Å of the reacting groups and the atoms that hold them, with the vacuum along +z. The slab is periodic in its plane, so two bonded atoms may be printed a cell apart. The minima and saddles are r²SCAN+rVV10's.", "the path's start": "Si112 1.07 10.86 15.42; C113 1.93 12.17 16.41; H114 2.94 12.35 16.02; H115 1.38 13.12 16.42; H116 2.03 11.87 17.46; H125 0.58 10.07 18.74", "the saddle": "Si112 1.10 10.99 15.41; C113 2.05 12.31 16.30; H114 3.07 12.50 15.96; H115 1.54 13.22 16.61; H116 2.30 11.77 17.51; H125 2.52 11.45 18.36", "the path's end": "Si112 1.14 11.16 15.40; C113 2.13 12.55 16.12; H114 3.17 12.72 15.82; H115 1.79 13.18 16.93; H116 2.64 11.27 18.80; H125 2.60 10.88 19.44"}, "run_times": ["search for the lowest product with the learned potential PET-MAD and D3(BJ), 2 runs (125 to 134 atoms): 264 to 604 s each on 16 vCPUs (AMD EPYC, Intel Xeon).", "first guesses at the step's saddles with the learned potential PET-MAD and D3(BJ) (134 atoms): 273 s on 16 vCPUs (Intel Xeon).", "relaxations with a learned potential, and not DFT (124 atoms): 37 s on one shared H100.", "checks of the proposed structures with the learned potential PET-MAD and D3(BJ) (134 atoms): 56 s on 8 vCPUs (AMD EPYC).", "r²SCAN+rVV10 relaxation in our DFT code, with the learned potential PET-MAD choosing the steps, 11 runs (112 to 124 atoms): 32 to 220 s each on 16 vCPUs (AMD EPYC).", "r²SCAN+rVV10 single point in our DFT code, with a search for lower electronic states, 14 runs (112 to 125 atoms): 43 to 162 s each on 16 vCPUs (AMD EPYC, Intel Xeon).", "r²SCAN+rVV10 relaxation of a molecule in our DFT code, with the learned potential PET-MAD choosing the steps, 3 runs (1 to 22 atoms): 25 to 37 s each on 8 vCPUs (AMD EPYC).", "r²SCAN+rVV10 single point of a molecule in our DFT code, with a search for lower electronic states, 3 runs (1 to 22 atoms): 20 to 52 s each on 8 vCPUs (AMD EPYC).", "r²SCAN+rVV10 search for saddles and their ends in our DFT code, with the learned potential PET-MAD choosing the steps (125 atoms): 1,676 s on 16 vCPUs (AMD EPYC).", "rev-vdW-DF2 single point of a molecule in our DFT code, with a search for lower electronic states, 2 runs (1 to 2 atoms): 16 to 17 s each on 8 vCPUs (AMD EPYC).", "RPBE single point of a molecule in our DFT code, with a search for lower electronic states, 2 runs (1 to 2 atoms): 6 to 10 s each on 8 vCPUs (AMD EPYC).", "HSE06-D3(BJ) single point of a molecule in our DFT code, with a search for lower electronic states, 2 runs (1 to 2 atoms): 9 to 16 s each on 8 vCPUs (AMD EPYC).", "ωB97M-V single point of a molecule in our DFT code, with a search for lower electronic states, 2 runs (1 to 2 atoms): 31 to 38 s each on 8 vCPUs (AMD EPYC).", "rev-vdW-DF2 single point in our DFT code, with a search for lower electronic states (124 atoms): 80 s on 16 vCPUs (AMD EPYC).", "RPBE single point in our DFT code, with a search for lower electronic states (124 atoms): 28 s on 16 vCPUs (AMD EPYC).", "HSE06-D3(BJ) single point in our DFT code, with a search for lower electronic states (124 atoms): 18 s on one H200.", "ωB97M-V single point in our DFT code, with a search for lower electronic states (124 atoms): 26 s on one H200.", "rev-vdW-DF2 single points on 4 structures in our DFT code, with a search for lower electronic states (125 atoms): 291 s on 16 vCPUs (AMD EPYC).", "RPBE single points on 4 structures in our DFT code, with a search for lower electronic states (125 atoms): 206 s on 16 vCPUs (AMD EPYC).", "HSE06-D3(BJ) single points on 4 structures in our DFT code, with a search for lower electronic states (125 atoms): 45 s on one H200.", "ωB97M-V single points on 4 structures in our DFT code, with a search for lower electronic states (125 atoms): 107 s on one H200.", "r²SCAN+rVV10 force constants by finite differences in our DFT code, 5 runs (123 to 125 atoms): 278 to 825 s each on 16 vCPUs (AMD EPYC).", "r²SCAN+rVV10 force constants by finite differences in our DFT code, 2 runs (1 to 2 atoms): 28 to 34 s each on 8 vCPUs (AMD EPYC).", "single points of a molecule or a capped cluster in HSE06-D3(BJ), ωB97M-V, r²SCAN+rVV10, in a triple-zeta basis, in our DFT code, 7 runs (1 to 9 atoms): 3 to 8 s each on 8 vCPUs (AMD EPYC).", "CCSD(T) of a molecule or a capped cluster in a triple-zeta basis, with MP2 in a quadruple-zeta one, in our DFT code, 7 runs (1 to 9 atoms): 2 to 22 s each on 8 vCPUs (AMD EPYC)."]}